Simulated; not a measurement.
{"formula": "Ta7Nb5", "space_group": "Cmmm", "property": "plasma frequency and Fermi velocity", "method": {"name": "r²SCAN", "program": "The DFT code and BoltzTraP2 26.3.1", "known_error": "In our tests on 28 metals, its plasma frequencies missed the measured ones by 13% in the median and were mostly too high, most of all in the magnets Fe and FeSn, at 1.7 and 2.6 times the measured."}, "notes": ["BoltzTraP2 interpolated the bands from 2916 irreducible k-points. The sums over the Fermi surface are at 300 K, without spin–orbit coupling. The plasma frequency is Drude's, unscreened. All electrons are taken to have one mean free path λ, which isn't calculated. Correlations that make electrons heavier are left out."], "values": {"plasma_frequency_eV": 7.31, "rms_fermi_velocity_1e5_m_per_s": 5.33, "resistivity_times_mean_free_path_1e-16_ohm_m2": 5.19, "lowest_plasma_frequency_eV": 6.37, "highest_plasma_frequency_eV": 7.87, "resistivity_times_mean_free_path_along_best_axis_1e-16_ohm_m2": 4.34, "resistivity_times_mean_free_path_along_worst_axis_1e-16_ohm_m2": 7.14}, "structure": {"cell": {"a": 6.608, "b": 19.836, "c": 3.302}, "sites": [["Ta", "2a", 0, 0, 0], ["Ta", "4i", 0, 0.1658, 0], ["Ta", "8q", 0.2476, 0.4169, 0.5], ["Nb", "2b", 0.5, 0, 0], ["Nb", "4f", 0.25, 0.25, 0.5], ["Nb", "4i", 0, 0.3314, 0]], "relaxed_in": "r²SCAN", "starting_structure": "a calculated one from the Alexandria database"}, "ground_state": {"method": "r²SCAN", "program": "dft", "energy_above_hull_meV_per_atom": 5, "magnetic_order": "none"}, "notes_on_the_results": {"notes": ["The plasma frequency is 7.87 eV along c, 7.58 along a and 6.37 along b, with a root mean square of 7.31. On their own k-mesh, these sums have 1.29 states per eV and atom at the Fermi level.", "The resistivity times λ is 4.34 × 10⁻¹⁶ Ω m² along c, 4.81 along a and 7.14 along b, with a harmonic mean of 5.19."]}, "run_times": {"this_property": ["r²SCAN single point with band energies, 11 runs (12 atoms, 192 k-points): from 8 s (bands at 68 k-points) to 34 s (bands at 1,118 k-points) on 16 vCPUs (AMD EPYC), summing to 4.2 min.", "BoltzTraP2, band interpolation and Boltzmann transport, 5 runs (12 atoms, 17 bands): from 6 s (68 irreducible k-points) to 58 s (2,916 irreducible k-points) on 4 vCPUs, summing to 96 s.", "Together these used 73 vCPU-minutes."]}}